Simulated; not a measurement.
{"formula": "InSnF3", "space_group": "Cm", "property": "orbital make-up of the electronic states", "method": {"name": "r²SCAN+rVV10, with Löwdin's projections of the states", "program": "our DFT code", "known_error": "In our tests on 61 crystals, our DFT code and VASP agreed within 0.05 eV on a centre and 1 point on a share nine times in ten, but another choice of orbitals often changes a share by 10 to 60% of itself, and typically moves a centre by 0.1 eV, or by 0.3 for an early metal's d and 0.7 for a metal's p."}, "notes": ["Our DFT code projects the states on free atoms' orbitals, made orthogonal by Löwdin's method, and our own script averages over energy, so counts and shares are approximate.", "A shell's centre is the mean energy of the middle 80% of its filled states, over all its element's atoms, and its marks are the means around their 10% and 90% points. Its count includes its share of the bonds, so a formally empty shell has one too.", "What a shell has below the lowest energy that is counted, as in the 2s bands of N, O and F, is left out, so its count can be short.", "Energies are from the valence-band top, and states are counted down to −12 eV, or −17 for In 5s and Sn 5s. A shell may have gaps between its marks, so its centre is a mean and needn't be a level. Weight in a distant band can pull a mark far out, and the centre too.", "The shares of the highest filled and the lowest empty state are means over any states that are degenerate with them. Those within 0.3 eV can differ, since a flatter band nearby can outweigh that state.", "The rest of the states lies in shells that aren't named, such as most elements' outer s, or in no orbital, as between the atoms.", "These states are calculated without spin–orbit coupling, which would split In 5p and Sn 5p.", "The remaining notes are on the crystal's structure and ground state.", "The gap of a halide in r²SCAN+rVV10 is typically 25 to 35% too narrow, by our tests."], "values": {"filled_shells": {"In 5s": {"electrons_per_atom": 1.6, "centre_eV": -2.5, "lower_mark_eV": -7.1, "upper_mark_eV": -0.7}, "In 5p": {"electrons_per_atom": 0.7, "centre_eV": -4.09, "lower_mark_eV": -7.0, "upper_mark_eV": -1.0}, "Sn 5s": {"electrons_per_atom": 1.6, "centre_eV": -4.98, "lower_mark_eV": -8.8, "upper_mark_eV": -1.0}, "Sn 5p": {"electrons_per_atom": 1.0, "centre_eV": -4.38, "lower_mark_eV": -6.8, "upper_mark_eV": -1.4}, "F 2p": {"electrons_per_atom": 5.6, "centre_eV": -5.5, "lower_mark_eV": -7.5, "upper_mark_eV": -4.0}}, "shares_within_0.3_eV_of_the_valence_band_top_percent": {"In 5s": 41, "Sn 5s": 26, "F 2p": 20, "Sn 5p": 7, "In 5p": 4, "the rest": 1}, "shares_within_0.3_eV_of_the_conduction_band_bottom_percent": {"In 5p": 42, "Sn 5p": 35, "F 2p": 8, "Sn 5s": 2, "In 5s": 2, "the rest": 11}, "shares_of_the_highest_filled_state_percent": {"In 5s": 41, "Sn 5s": 28, "F 2p": 21, "Sn 5p": 6, "In 5p": 3, "the rest": 1}, "shares_of_the_lowest_empty_state_percent": {"In 5p": 50, "Sn 5p": 28, "F 2p": 9, "Sn 5s": 2, "the rest": 11}}, "structure": {"cell": {"a": 8.89, "b": 4.154, "c": 6.189, "beta": 122.66}, "sites": [["In", "2a", 0, 0, 0], ["Sn", "2a", 0.4859, 0, 0.4767], ["F", "2a", 0.0701, 0, 0.64], ["F", "2a", 0.5484, 0, 0.8588], ["F", "2a", 0.7519, 0, 0.5947]], "relaxed_in": "r²SCAN+rVV10", "starting_structure": "a calculated one, made by putting other elements into a structure from the Materials Project or the Crystallography Open Database and relaxing it with the learned potential PET-OMat"}, "ground_state": {"method": "r²SCAN+rVV10", "program": "our DFT code", "energy_above_hull_meV_per_atom": 97, "magnetic_order": "none"}, "notes_on_the_results": {"notes": ["The remaining notes are on the crystal's structure and ground state.", "The crystal's relaxation began in space group P1 with 5 atoms in the primitive cell, and ended within 0.03 Å of the higher symmetry of space group Cm."]}, "run_times": {"this_property": ["Our DFT code, r²SCAN+rVV10 single point with density of states (5 atoms, 210 k-points, 2,145-point k-mesh for the density of states): 32 s on 16 vCPUs (AMD EPYC)."]}}